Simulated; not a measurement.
{"formula": "CaF2", "space_group": "Fm-3m", "property": "the elastic constants, and the bulk, shear and Young's moduli", "method": {"name": "small strains, starting from the crystal as relaxed in r²SCAN+D4", "program": "our DFT code", "run_in": "r²SCAN+D4", "as_run": ["Our DFT code strained the relaxed crystal, in r²SCAN+D4."], "in_general": "The cell is strained slightly along each independent direction, its atoms are relaxed, and the elastic constants are read from the stresses, in the ground state's own method and magnetic order. The moduli are Hill's means for a dense polycrystal at 0 K. They say how a perfect crystal gives at first, and nothing of when it yields or breaks. Our DFT code, VASP or ABINIT gives the forces and stresses, and our own scripts fit the constants to them. Outside our DFT code they also relax the atoms, and they correct VASP's stress for its cutoff."}, "notes": ["Our DFT code strained the relaxed crystal, in r²SCAN+D4."], "structure": {"cell": {"a": 5.429}, "sites": [["Ca", "4a", 0, 0, 0], ["F", "8c", 0.25, 0.25, 0.25]], "relaxed_in": "r²SCAN+D4", "starting_structure": "a measured one from the Crystallography Open Database"}, "values": {"bulk_modulus_in_GPa": 91, "shear_modulus_in_GPa": 45, "Young's_modulus_in_GPa": 116}, "notes_on_the_results": {"notes": ["Elastic constants in GPa (atoms relaxed under strains of about 1%): C₁₁ = 174, C₁₂ = 49.6, C₄₄ = 36.0.", "A polycrystal, by Hill's mean: bulk modulus 91.0 GPa, shear modulus 44.8 GPa, Young's modulus 116 GPa, Poisson's ratio 0.29.", "A scan of these strained cells with the program dftd4 found no sharp step in D4."]}, "run_times": {"this_calculation": ["Our DFT code, r²SCAN+D4 relaxation in a fixed cell for the elastic constants, 3 runs (3 atoms, 432 k-points): from 2 s (1 step) to 9 s (3 steps) on 4 vCPUs (Intel Xeon), summing to 17 s.", "dftd4, D4 dispersion coefficients under strain (3 atoms): 1 s on 4 vCPUs (AMD EPYC).", "Together these used 72 vCPU-seconds."]}}